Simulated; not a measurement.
{"formula": "Ba2SrSnS4", "space_group": "Imma", "property": "point defect", "of": {"defect": "Ba vacancy", "site": ["Ba", "4a", 0, 0, 0]}, "method": {"name": "r²SCAN+rVV10 supercell at one k-point, searched from several starting structures in PBEsol, corrected for its size, and set against HSE06's band edges", "program": "VASP 6.6.1, with our DFT code for the band edges and the permittivity, and pydefect 0.10.1 for the correction"}, "notes": ["At a charge of 0 or above, the vacancy's holes can bond the anions around it in many ways. So further starting structures brought those anions together, or moved one towards the empty site. The most promising new structures, if any, were also relaxed in r²SCAN+rVV10, and count where it finds them clearly lower. A still lower one isn't ruled out.", "The remaining notes are on the crystal's structure and ground state.", "The gap in r²SCAN+rVV10 is typically 20 to 30% too narrow, by our tests."], "caution": "Some of these results are doubtful; see the notes after them.", "structure": {"cell": {"a": 8.696, "b": 8.728, "c": 12.313}, "sites": [["Ba", "4a", 0, 0, 0], ["Ba", "4c", 0.25, 0.25, 0.25], ["Sr", "4d", 0.25, 0.25, 0.75], ["Sn", "4b", 0, 0, 0.5], ["S", "8h", 0, 0.0099, 0.7441], ["S", "8i", 0.2388, 0.25, 0.505]], "relaxed_in": "r²SCAN+rVV10", "starting_structure": "a calculated one from the Alexandria database"}, "values": {"stable_charges": null, "transition_levels": null, "formation_energy_with_fermi_level_at_valence_band_top_eV": null, "formation_energy_with_fermi_level_in_mid_gap_eV": null}, "ground_state": {"method": "r²SCAN+rVV10", "program": "our DFT code", "energy_above_hull_meV_per_atom": 79, "magnetic_order": "none"}, "notes_on_the_results": {"notes": ["By its imaginary polar vibration the perfect crystal would distort at 0 K, and these numbers are for the undistorted form.", "Charges from +2 to −2 were calculated, in a supercell of 64 atoms whose images lie 12.3 Å apart. There, at one mean-value k-point, away from Γ, VASP relaxed 17 defect structures with PBEsol, and then, with r²SCAN+rVV10, the best at each charge that the defect held. A relaxation stops, often at its first step in the second functional, once it is predicted to gain under 4 meV more in the first or 8 meV in the second, and that gain is counted. One that runs out of steps may have up to 50 meV left. The size correction (after Kumagai and Oba) uses a static permittivity taken as 21 to over 200 by axis. In our DFT code's perturbation theory with r²SCAN a polar vibration is imaginary, at 53i cm⁻¹, so the crystal has no static permittivity of its own, and that vibration is taken as real and very soft. Of two sites it is on the one that is lowest at a charge of −2, by 0.19 eV in PBEsol. Its other charges were started only there, and on another site its levels may differ.", "The band edges are HSE06's, by our DFT code, 2.3 eV apart. Aligned by the mean electrostatic potential, HSE06's valence-band top lies 0.30 eV below r²SCAN+rVV10's, and its conduction-band bottom 0.24 eV above r²SCAN+rVV10's, whose gap is 1.81 eV with the supercell's settings. These values leave out spin–orbit coupling, which hardly changes the ground state's gap. Unless it is said below, a deep level stays put while those edges move, so its depth changes by that edge's shift.", "The defect's levels aren't settled, since the perfect crystal itself gains by the distortion that the defect sets off.", "What follows is what came out all the same, and none of it is settled. Started from the distortion around one of the defect's states, the perfect supercell falls by 0.11 eV in PBEsol, and each state's energy may hold a gain of that kind. As the Fermi level rises through the gap, the defect's charge goes from +2 to 0, then −2. (+2/0) lies 0.73 eV above the valence-band top and 1.61 eV below the conduction-band bottom. It takes more than one electron at once (negative U), and there the charge +1 lies 0.18 eV higher. (0/−2) lies 1.01 eV above the valence-band top and 1.34 eV below the conduction-band bottom. It takes more than one electron at once, but there the charge −1 lies 0.04 eV higher, so near that a negative U isn't shown.", "At a charge of −2, its 6 nearest S (at first 3.15 Å away) move about 0.1 Å outwards. At a charge of 0, its 6 nearest S (at first 3.15 Å away) move by up to 0.6 Å outwards and 0.2 Å inwards. At a charge of +2, its 6 nearest S (at first 3.15 Å away) move by up to 0.6 Å outwards.", "Formation energy, not settled: 0.20 eV with the Fermi level in mid-gap (−0.93 eV at the valence-band top and −2.14 eV at the conduction-band bottom), under the conditions of growth that favour the defect most, with a chemical potential, counted from the element at 0 K, of −3.94 eV for Ba, in equilibrium with solid BaS from the Materials Project, solid BaSnS₂ from the Materials Project and solid Ba₇Sn₃S₁₃ from the Materials Project. Under the conditions that favour it least, it costs 0.27 eV more. Where the energy is below zero, the defect would form until it had moved the Fermi level. These energies put the crystal 79 meV per atom above its competing phases of other formulas, so it is taken as level with them, which narrows the chemical potentials' range or fixes them.", "At a charge of 0 the defect can capture an electron from the conduction-band bottom, which frees 1.30 eV. Its luminescence isn't settled, since its levels aren't, so these numbers are only for information. The atoms then move, by 21.9 amu^½ Å in mass-weighted distance, and give 0.85 eV to phonons, so the emission peaks at 0.44 eV. Of that relaxation, 0.21 eV is the correction for the cell's size, mostly for the ions' polarisation beyond it. The motion and its forces are only those within the cell. By the forces that set off that motion, the phonons' mean energy is 29 meV, and so the Huang–Rhys factor is 30. That makes the band 0.37 eV wide at half its height in the cold, and 0.52 eV at 300 K. The two states' parabolas cross 0.06 eV up, which is the classical barrier to capture without light. Any error in HSE06's gap passes into these energies. This capture is at the level (0/−1), 1.04 eV above the valence-band top and 1.30 eV below the conduction-band bottom. That isn't among the levels above, since the state at a charge of −1 misses being stable by 0.04 eV where it comes nearest. In that state, with one unpaired electron and 74% of the atoms' spin on one Sn and two S, its 6 nearest S (at first 3.15 Å away) move by up to 0.3 Å outwards and 0.3 Å inwards."], "on_the_method": {"known_error": "This sort of defect wasn't checked systematically, but donors' levels deeper than 0.1 eV were 0.4 eV from measured ones on average, and anion vacancies' 0.6 eV; formation energies were 0.5 eV off for Schottky and Frenkel pairs, nearly all in halides, and a like calculation of neutral oxygen vacancies was 0.8 eV off."}}, "run_times": {"this_property": ["Our DFT code, r²SCAN single point, 2 runs (16 atoms): 10 s (3×3×3 k-mesh) and 25 s (108 k-points) on 4 vCPUs (AMD EPYC).", "Our DFT code, r²SCAN single point with band energies, 2 runs (16 atoms, 3×3×3 k-mesh): 11 s (bands at 37 k-points) and 15 s (bands at 56 k-points) on 16 vCPUs (AMD EPYC).", "Our DFT code, r²SCAN single point with band energies (16 atoms, 48 k-points, bands at 4 k-points): 28 s on 4 vCPUs (Intel Xeon).", "Our DFT code, HSE06 single point with band energies (16 atoms, 3×3×3 k-mesh, bands at 4 k-points): 93 s on 16 vCPUs (AMD EPYC).", "Our DFT code, r²SCAN DFPT Γ-point phonons, permittivity and Born charges with their ground state (16 atoms, 3×3×3 k-mesh, further k-points of its own for the field's response): 1.8 min on 16 vCPUs (Intel Xeon).", "pydefect, finite-size charge corrections, 24 runs: 2 to 5 s each on 4 vCPUs, summing to 65 s.", "Its runs, timed or not, include those on the perfect crystal, and any on an element, but not those behind its hull of competing phases."]}}